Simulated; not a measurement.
{"formula": "RbAcSiO4", "space_group": "P2_1/m", "property": "orbital make-up of the electronic states", "method": {"name": "r²SCAN, with Löwdin's projections of the states", "program": "our DFT code", "known_error": "In our tests on 61 crystals, our DFT code and VASP agreed within 0.05 eV on a centre and 1 point on a share nine times in ten, but another choice of orbitals often changes a share by 10 to 60% of itself, and typically moves a centre by 0.1 eV, or by 0.3 for an early metal's d and 0.7 for a metal's p."}, "notes": ["Our DFT code projects the states on free atoms' orbitals, made orthogonal by Löwdin's method, and our own script averages over energy, so counts and shares are approximate.", "A shell's centre is the mean energy of the middle 80% of its filled states, over all its element's atoms, and its marks are the means around their 10% and 90% points. Its count includes its share of the bonds, so a formally empty shell has one too.", "What a shell has below the lowest energy that is counted, as in the 2s bands of N, O and F, is left out, so its count can be short.", "Energies are from the valence-band top, and states are counted down to −12 eV, or −17 for Rb 4p. A shell may have gaps between its marks, so its centre is a mean and needn't be a level. Weight in a distant band can pull a mark far out, and the centre too.", "The shares of the highest filled and the lowest empty state are means over any states that are degenerate with them. Those within 0.3 eV can differ, since a flatter band nearby can outweigh that state.", "The d shell of Ac is wide enough to take in part of the neighbours' states, so its weight in the filled states can be too high.", "The f shell of Ac is empty in the free atom, so its count is mixed in from other states, and its weight in the filled states depends much on the projection.", "These states are calculated without spin–orbit coupling, which would split Rb 4p.", "The remaining notes are on the crystal's structure and ground state.", "The gap in r²SCAN is typically 20 to 30% too narrow, by our tests."], "caution": "Some of these results are doubtful; see the notes after them.", "structure": {"cell": {"a": 6.092, "b": 5.642, "c": 7.731, "beta": 103.39}, "sites": [["Rb", "2e", 0.2221, 0.25, 0.4374], ["Ac", "2e", 0.26, 0.25, 0.941], ["Si", "2e", 0.7298, 0.25, 0.8241], ["O", "2e", 0.8829, 0.25, 0.0313], ["O", "2e", 0.904, 0.25, 0.694], ["O", "4f", 0.4382, 0.5204, 0.1954]], "relaxed_in": "r²SCAN", "starting_structure": "a calculated one from the Alexandria database"}, "values": {"filled_shells": {"Rb 4p": {"electrons_per_atom": 5.9, "centre_eV": -9.13, "lower_mark_eV": -9.2, "upper_mark_eV": -9.0}, "Ac 6d": {"electrons_per_atom": 1.1, "centre_eV": -2.23, "lower_mark_eV": -4.4, "upper_mark_eV": -0.7}, "Ac 5f": {"electrons_per_atom": 0.4, "centre_eV": -1.86, "lower_mark_eV": -5.2, "upper_mark_eV": -0.3}, "Si 3p": {"electrons_per_atom": 0.9, "centre_eV": -3.22, "lower_mark_eV": -3.9, "upper_mark_eV": -2.4}, "O 2p": {"electrons_per_atom": 5.0, "centre_eV": -1.67, "lower_mark_eV": -4.0, "upper_mark_eV": -0.3}}, "shares_within_0.3_eV_of_the_valence_band_top_percent": {"O 2p": 93, "Ac 5f": 2, "Ac 6d": 1, "the rest": 4}, "shares_within_0.3_eV_of_the_conduction_band_bottom_percent": {"Ac 5f": 2, "O 2p": 2, "Ac 6d": 2, "the rest": 93}, "shares_of_the_highest_filled_state_percent": {"O 2p": 93, "Ac 5f": 2, "Ac 6d": 1, "the rest": 4}, "shares_of_the_lowest_empty_state_percent": {"Ac 5f": 2, "Ac 6d": 2, "O 2p": 1, "the rest": 95}}, "ground_state": {"method": "r²SCAN", "program": "our DFT code", "energy_above_hull_meV_per_atom": 29, "magnetic_order": "none"}, "notes_on_the_results": {"notes": ["The highest energy at which Rb 4p holds most of the states is −8.95 eV, and the next band begins 3.75 eV above that.", "The rest of the states lies in shells that aren't named, such as most elements' outer s, or in no orbital, as between the atoms. At the conduction-band bottom it is so large that the named shells are a poor description. Most metals' empty p shells aren't projected on, so their neighbours' counts and shares take in part of that weight."]}, "run_times": {"this_property": ["Our DFT code, r²SCAN single point with density of states (14 atoms, 100 k-points, 800-point k-mesh for the density of states): 72 s on 16 vCPUs (Intel Xeon)."]}}